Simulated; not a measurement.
{"formula": "MgInIO6", "space_group": "P-31c", "property": "band gap", "method": {"name": "HSE06, without phonons or spin–orbit coupling, but for the values that name the coupling", "program": "dft", "known_error": "In our tests on 31 oxides and halides of Zn, Cd, Ga, In, Ge, Sn or Sb, HSE06's gap was nearly always narrower than the measured one, by 0.55 eV on average."}, "notes": ["The change that spin–orbit coupling makes to the gap is from HSE06 made self-consistent with it."], "values": {"band_gap_eV": 3.73, "gap_type": "indirect", "valence_top_at": "M", "conduction_bottom_at": "Γ", "least_direct_gap_eV": 3.78, "least_direct_gap_at": "Γ", "band_gap_with_spin_orbit_eV": 3.74, "least_direct_gap_with_spin_orbit_eV": 3.79}, "structure": {"cell": {"a": 5.265, "c": 8.868}, "sites": [["Mg", "2b", 0, 0, 0], ["In", "2c", "1/3", "2/3", 0.25], ["I", "2d", "2/3", "1/3", 0.25], ["O", "12i", 0.0392, 0.3683, 0.6303]], "relaxed_in": "r²SCAN", "starting_structure": "a calculated one from the Alexandria database"}, "ground_state": {"method": "r²SCAN", "program": "dft", "energy_above_hull_meV_per_atom": 23, "band_gap_eV": 2.56, "band_gap_with_spin_orbit_eV": 2.57, "magnetic_order": "none"}, "run_times": {"this_property": ["HSE06 single point with band energies, 2 runs (18 atoms): 18 s (32 k-points, bands at 1 k-point) and 26 s (48 k-points, bands at 3 k-points) on 16 vCPUs (Intel Xeon).", "HSE06+SOC single point with band energies (18 atoms, 32 k-points, bands at 1 k-point): 92 s on 32 vCPUs (Intel Xeon).", "Together these used 61 vCPU-minutes."]}}